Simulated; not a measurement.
{"formula": "Cs3CdCl5", "space_group": "I4/mcm", "property": "surface energy and band edges", "of": {"face": "(1 1 0)", "terminations": ["Cs2Cl2, with CsCl2 at 1.23 Å beneath it as cut", "CsCl2, with Cs2Cd2Cl4 at 1.97 Å beneath it as cut"]}, "method": {"name": "r²SCAN+rVV10 on a slab, with HSE06 for the band edges that are marked so", "program": "dft", "known_error": "In our tests on ten faces, ionisation energies were on average 0.4 eV off in HSE06 and 0.8 in r²SCAN, and up to 1.1 and 1.7 too low (MgO), and seven faces' affinities 0.3 and 0.4 eV off on average, and up to 0.9 and 1.2; the surface energy is untested."}, "notes": ["The band edges are the crystal's own, and leave out the face's states in the gap, which either side may hold.", "The cut breaks 16.5 Cs–Cl (3.36 to 3.73 Å) bonds per nm², for the two new faces together.", "The slab's two sides differ, so its energy and stress are their means, and any pair of numbers is in the order of the terminations.", "The slab is bare and stoichiometric. A learned potential (PET-OMat) chose its cut and starting positions, from which r²SCAN+rVV10 relaxed it, with its middle held. A reconstruction may have been missed.", "The remaining notes are on the crystal's structure and ground state.", "The gap of a halide in r²SCAN+rVV10 is typically 25 to 35% too narrow, by our tests."], "structure": {"cell": {"a": 9.035, "c": 15.183}, "sites": [["Cs", "4a", 0, 0, 0.25], ["Cs", "8h", 0.156, 0.656, 0], ["Cd", "4b", 0, 0.5, 0.25], ["Cl", "4c", 0, 0, 0], ["Cl", "16l", 0.1532, 0.6532, 0.3479]], "relaxed_in": "r²SCAN+rVV10", "starting_structure": "a calculated one from the Materials Cloud three-dimensional crystals database, as copied in the data set Massive Atomic Diversity", "slab": {"atoms": 54, "thickness_A": 19.2, "surface_cell": {"a": 9.92, "b": 9.92, "gamma": 99.8}}}, "values": {"mean_surface_energy_J_per_m2": 0.28, "ionisation_energy_eV": [6.3, 6.08], "electron_affinity_eV": [2.16, 1.95], "ionisation_energy_hse06_eV": [6.86, 6.65], "electron_affinity_hse06_eV": [1.88, 1.68], "filled_surface_states_above_valence_top_eV": 0.43, "mean_tensile_surface_stress_averaged_over_directions_N_per_m": 0.1, "outer_atoms_move_out_from_slab_middle_A": [{"Cs": -0.25, "Cl": -0.03}, {"Cl": -0.02, "Cs": 0.04}]}, "ground_state": {"method": "r²SCAN+rVV10", "program": "dft", "energy_above_hull_meV_per_atom": 28, "magnetic_order": "none"}, "notes_on_the_results": {"notes": ["Another cut of this face gives 0.3 J/m²."]}, "run_times": {"this_property": ["The learned potential PET-OMat, first guess at the structure, which DFT may not use (18 atoms): 15 s on 4 vCPUs (Intel Xeon).", "The learned potential PET-OMat, screening and relaxations of candidate slabs, 3 runs (at most 128 atoms): from 93 s (1 face) to 8.9 min (12 faces) on 16 vCPUs (AMD EPYC), summing to 14 min.", "r²SCAN+rVV10 relaxation in a fixed cell, 10 runs (cell with vacuum): from 18 s (36 atoms, 4 k-points, 4 steps) to 88 s (72 atoms, 2 k-points, 5 steps) on 16 vCPUs (AMD EPYC), summing to 9.3 min.", "r²SCAN+rVV10 single point, 17 runs: from 13 s (54 atoms, 2 k-points, cell with vacuum) to 2.0 min (108 atoms, 6 k-points, cell with vacuum) on 16 vCPUs (AMD EPYC), summing to 11 min.", "r²SCAN+rVV10 single point, 2 runs (18 atoms, 36 k-points): 21 to 22 s each on 4 vCPUs (Intel Xeon).", "r²SCAN+rVV10 single point with band energies, 5 runs (cell with vacuum): from 54 s (54 atoms, 9 k-points, bands at 10 k-points) to 4.7 min (108 atoms, 6 k-points, bands at 14 k-points) on 16 vCPUs (AMD EPYC), summing to 11 min.", "r²SCAN+rVV10 single point with band energies, 2 runs (18 atoms, bands at 1 k-point): 10 s (2×2×2 k-mesh) and 11 s (16 k-points) on 4 vCPUs (Intel Xeon).", "HSE06 single point with band energies (18 atoms, 2×2×2 k-mesh, bands at 1 k-point): 16 s on 16 vCPUs (AMD EPYC).", "HSE06 single point, 5 runs (cell with vacuum): from 53 s (54 atoms, 2 k-points) to 3.5 min (72 atoms, 2 k-points) on 16 vCPUs (AMD EPYC), summing to 8.0 min.", "Together these used 14 vCPU-hours.", "These runs were for 5 cuts of its faces together."]}}